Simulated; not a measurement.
{"formula": "V3W2Mo3", "space_group": "Immm", "property": "relaxed structure and formation energy", "method": {"name": "r²SCAN", "program": "dft", "known_error": "On alloys and other crystals with few anions or none in our tests, it missed measured formation enthalpies by 0.05 eV per atom and volumes by 1.5% on average. Its competing phases and elements may have used any of our builds. Put on one zero, their energies agreed within 0.13 meV per atom in nine of ten, but about one magnetic run in fifty ended in another state."}, "notes": ["A learned potential took the relaxation's first steps, and DFT finished it. No distortion of lower symmetry was looked for, except any that an order of spins or orbitals brings, so the crystal may be unstable against one.", "The values with spin–orbit coupling rest on a further run, with no atom moved. All the others leave it out.", "The hull is built from a list of measured and predicted phases of these elements, in the same method. Most of those were relaxed by a learned potential and then loosely by DFT, which in a few left the potential's cell as it was.", "In our tests the cohesive energies of 22 transition metals missed by 0.4 eV per atom on average, and a compound carries its elements' errors in proportion.", "The states at the Fermi level are averaged over about 0.1 eV.", "A label such as V1 counts that element's sites, in the structure's order.", "The formation energy is relative to bcc V, bcc W and bcc Mo.", "Our list of phases has no other structure of this formula, so none was compared."], "structure": {"cell": {"a": 3.095, "b": 4.387, "c": 17.381}, "sites": [["V", "2a", 0, 0, 0], ["V", "4j", 0.5, 0, 0.3777], ["W", "4i", 0, 0, 0.2494], ["Mo", "2c", 0.5, 0.5, 0], ["Mo", "4j", 0.5, 0, 0.1232]], "relaxed_in": "r²SCAN", "before_relaxation": {"source": "a calculated one from the Alexandria database", "space_group": "Immm", "cell": {"a": 3.11, "b": 4.404, "c": 17.511}, "sites": [["V", "2a", 0, 0, 0], ["V", "4j", 0.5, 0, 0.3778], ["W", "4i", 0, 0, 0.2494], ["Mo", "2c", 0.5, 0.5, 0], ["Mo", "4j", 0.5, 0, 0.1232]]}}, "values": {"formation_energy_eV_per_atom": -0.115, "energy_above_hull_meV_per_atom": 7, "cohesive_energy_eV_per_atom": 5.97, "band_gap_eV": 0.0, "states_at_fermi_level_per_eV_per_atom": 0.51, "unenhanced_sommerfeld_coefficient_mJ_per_K2_per_mol_of_atoms": 1.21, "density_g_per_cm3": 11.38, "volume_Å3_per_atom": 14.75, "magnetic_order": "none", "formation_energy_with_spin_orbit_eV_per_atom": -0.109, "band_gap_with_spin_orbit_eV": 0.0, "states_at_fermi_level_with_spin_orbit_per_eV_per_atom": 0.52, "dimensions_of_bonding": 3, "is_polar": false, "nearest_neighbours_Å": {"V–Mo": 2.63, "W–W": 2.68}, "neighbours": {"V1": "8 Mo (4 at 2.64 and 4 at 2.68 Å) and 6 V (4 at 3.05 and 2 at 3.09 Å)", "V2": "6 Mo (2 at 2.63 and 4 at 2.68 Å), 4 W (2 at 2.71 and 2 at 3.11 Å) and 4 V (2 at 3.05 and 2 at 3.09 Å)", "W": "6 W (4 at 2.68 and 2 at 3.09 Å), 4 Mo (2 at 2.68 and 2 at 3.12 Å) and 4 V (2 at 2.71 and 2 at 3.11 Å)", "Mo1": "8 V (4 at 2.63 and 4 at 2.68 Å) and 6 Mo (4 at 3.06 and 2 at 3.09 Å)", "Mo2": "6 V (2 at 2.64 and 4 at 2.68 Å), 4 W (2 at 2.68 and 2 at 3.12 Å) and 4 Mo (2 at 3.06 and 2 at 3.09 Å)"}, "lowest_mixture_of_other_formulas": [{"formula": "V2Mo3", "space_group": "R-3m", "share_of_atoms": 0.625, "formation_energy_eV_per_atom": -0.137, "structure_is_from": "Alexandria"}, {"formula": "VW2", "space_group": "I4/mmm", "share_of_atoms": 0.375, "formation_energy_eV_per_atom": -0.096, "structure_is_from": "OQMD"}], "energy_above_that_mixture_meV_per_atom": 7}, "notes_on_the_results": {"notes": ["The relaxed crystal is itself among the listed phases, one from Alexandria.", "No lower state came from starting with parallel or opposed spins."]}, "run_times": {"relaxation_and_ground_state": ["The learned potential PET-OMat, first guess at the structure, which DFT may not use (8 atoms): 8 s on 4 vCPUs (AMD EPYC).", "r²SCAN single point, 10 runs (8 atoms): from 10 s (336 k-points, light settings) to 31 s (336 k-points, spin-polarised, light settings) on 4 vCPUs (AMD EPYC), summing to 2.9 min.", "r²SCAN single point, 4 runs (16 atoms, spin-polarised, light settings): from 13 s (168 k-points) to 26 s (144 k-points) on 16 vCPUs (AMD EPYC), summing to 76 s.", "r²SCAN relaxation, 2 runs (8 atoms, 4 steps): 10 s (400 k-points) and 13 s (768 k-points) on 16 vCPUs (AMD EPYC).", "r²SCAN single point with band energies (8 atoms, 405 k-points, bands at 296 k-points): 9 s on 16 vCPUs (AMD EPYC).", "r²SCAN single point with density of states (8 atoms, 200 k-points, 1,600-point k-mesh for the density of states): 10 s on 16 vCPUs (AMD EPYC).", "r²SCAN+SOC single point with density of states (8 atoms, 200 k-points, 1,600-point k-mesh for the density of states): 27 s on 16 vCPUs (AMD EPYC).", "Together these used 51 vCPU-minutes."]}}